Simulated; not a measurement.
{"formula": "Sc2O2Se", "space_group": "P6_3/mmc", "property": "Seebeck coefficient against doping and temperature", "of": {"carriers": "holes"}, "method": {"name": "Boltzmann equation at a constant relaxation time, on HSE06's bands with spin–orbit coupling, as our own script fitted them to its levels and r²SCAN's", "program": "The DFT code and BoltzTraP2 26.3.1", "known_error": "In our only tests with gaps over 1 eV in r²SCAN, on three oxides and TiCoSb, whose gaps reach 2.2 eV, it fell short of all 14 measured coefficients, typically by a third. Our checks add no k-points between the lines that a note describes, so a value can occasionally be off by several times what they show, above all where many bands cross near an edge, as in a supercell."}, "notes": ["Each mass is that of one parabolic band with as many holes and the same conductivity or Seebeck coefficient.", "While one sign of carrier conducts, the coefficient depends on how the relaxation time changes with energy, and not on its length. The second set of values has scattering in proportion to the density of states, which in doped crystals missed measurements by more, nearly always falling short, and sometimes had the wrong sign.", "Doping only moves the Fermi level in the static crystal's bands, which is crude at 10²¹ per cm³. Phonon drag and polarons are left out, and whether the crystal can be so doped or so heated isn't calculated.", "The remaining notes are on the crystal's structure and ground state.", "The gap in r²SCAN is typically 20 to 30% too narrow, by our tests."], "caution": "Some of these results are doubtful; see the notes after them.", "values": {"net_doping_per_cm3": [1e+18, 1e+19, 1e+20, 1e+21], "seebeck_coefficient_microvolt_per_K": {"300 K": [458, 265, 106, 38], "600 K": [558, 361, 178, 70], "900 K": [620, 422, 233, 99]}, "seebeck_coefficient_with_scattering_by_density_of_states_microvolt_per_K": {"300 K": [398, 206, 58, 12], "600 K": [493, 297, 121, 32], "900 K": [552, 355, 169, 54]}, "seebeck_coefficient_by_axis_microvolt_per_K": {"a": {"300 K": [459, 266, 108, 38], "600 K": [559, 362, 179, 71], "900 K": [621, 424, 235, 99]}, "c": {"300 K": [440, 246, 73, null], "600 K": [520, 323, 138, null], "900 K": [577, 379, 191, null]}}, "conductivity_over_relaxation_time_1e18_per_ohm_m_s": {"300 K": [0.053, 0.52, 4.6, 30], "600 K": [0.045, 0.45, 4.2, 31], "900 K": [0.04, 0.4, 3.8, 31]}, "conductivity_over_relaxation_time_by_axis_1e18_per_ohm_m_s": {"a": {"300 K": [0.075, 0.74, 6.7, 45], "600 K": [0.065, 0.65, 6.1, 45], "900 K": [0.058, 0.58, 5.5, 46]}, "c": {"300 K": [0.0075, 0.073, 0.53, null], "600 K": [0.0051, 0.05, 0.4, null], "900 K": [0.0038, 0.037, 0.32, null]}}, "undoped_seebeck_coefficient_microvolt_per_K": {"900 K": 65}, "undoped_seebeck_coefficient_with_scattering_by_density_of_states_microvolt_per_K": {"900 K": 326}, "undoped_seebeck_coefficient_by_axis_microvolt_per_K": {"a": {"900 K": 228}, "c": {"900 K": -1020}}, "undoped_conductivity_over_relaxation_time_1e18_per_ohm_m_s": {"900 K": 2.2e-05}, "undoped_conductivity_over_relaxation_time_by_axis_1e18_per_ohm_m_s": {"a": {"900 K": 2.8e-05}, "c": {"900 K": 8.5e-06}}, "undoped_carriers_of_each_sign_per_cm3": {"900 K": 290000000000000.0}, "fermi_level_below_the_valence_band_top_eV": {"300 K": [-0.07, -0.01, 0.09, 0.35], "600 K": [-0.21, -0.08, 0.06, 0.34], "900 K": [-0.36, -0.18, 0.01, 0.33]}, "conductivity_mass_in_electron_masses": {"300 K": [0.54, 0.54, 0.61, 0.93], "600 K": [0.62, 0.63, 0.68, 0.91], "900 K": [0.7, 0.71, 0.74, 0.91]}, "seebeck_mass_in_electron_masses": {"300 K": [0.76, 0.77, 0.84, 1.3], "600 K": [0.82, 0.83, 0.85, 1.2], "900 K": [0.89, 0.89, 0.92, 1.2]}, "highest_power_factor_over_relaxation_time_1e10_W_per_m_K2_s": {"300 K": 5.3, "600 K": 15, "900 K": 30}, "doping_at_that_power_factor_per_cm3": {"300 K": 7e+19, "600 K": 1e+21, "900 K": 1e+21}, "seebeck_coefficient_at_that_power_factor_microvolt_per_K": {"300 K": 128, "600 K": 70, "900 K": 99}, "with_a_coefficient_of_at_least_100_microvolt_per_K": {"highest_power_factor_over_relaxation_time_1e10_W_per_m_K2_s": {"600 K": 14, "900 K": 30}, "doping_at_that_power_factor_per_cm3": {"600 K": 2e+20, "900 K": 1e+21}, "seebeck_coefficient_at_that_power_factor_microvolt_per_K": {"600 K": 147, "900 K": 100}}, "gap_of_these_bands_eV": 2.03}, "structure": {"cell": {"a": 3.581, "c": 12.879}, "sites": [["Sc", "4f", "1/3", "2/3", 0.1022], ["O", "4f", "1/3", "2/3", 0.5633], ["Se", "2b", 0, 0, 0.25]], "relaxed_in": "r²SCAN", "starting_structure": "a calculated one, made by putting other elements into a structure from the Materials Project or the Crystallography Open Database and relaxing it with the learned potential PET-OMat"}, "ground_state": {"method": "r²SCAN", "program": "dft", "energy_above_hull_meV_per_atom": 0, "magnetic_order": "none"}, "notes_on_the_results": {"notes": ["The bands are r²SCAN's, corrected by a fit to HSE06's own levels at 40 k-points. Near the edges the fit misses a point that is left out of it by about 2 meV, on average.", "The bands have a gap of 2.03 eV.", "The sums count the calculated bands' states within 1.2 eV of the band edges, with BoltzTraP2's limit on the Fermi function's argument (fd._FD_XMAX) set to 60. For the second set, our script finds the mean squared velocity at each energy in bins of 0.005 meV, on up to eight randomly shifted k-meshes.", "BoltzTraP2 interpolated the bands from 182 k-points that symmetry leaves distinct, and misses further points near the edges by about 1 meV. The crystal's lattice planes lie up to 12.9 Å apart, so each k-point near a band edge was put on a line of 12 across the zone, at right angles to those planes. As a check, the sums were repeated with lines of half as many, and with a Fourier series that is smoother from one line to the next, each time with other random shifts. That changes the given tables of Seebeck coefficients and conductivities by 4% or less, with a coefficient's size taken as at least 86 μV/K and at most 500. Any that it changes by over 5%, or doesn't give, is null, as is an axis's coefficient wherever its conductivity is. So is any mass or power factor that rests on one, or itself changes by over 10%, or whose best doping isn't settled.", "The undoped values hang on the gap, and the coefficient above all on the assumption that electrons and holes have the same relaxation time. At 900 K they hold only for a perfect crystal, since a real one's defects can outnumber so few carriers. At 300 and 600 K so few carriers cross the gap that they aren't given.", "The values without an axis are for grains of all orientations side by side. It can conduct under 5% as well along c as it does at best, so the coefficient there is of little use.", "The highest power factor is sought among the dopings of 10¹⁷ to 10²¹ per cm³ that give the coefficient the carriers' own sign, and leave the Fermi level within 0.5 eV of the gap. At 600 and 900 K it is still rising at one of those limits. At 600 and 900 K its coefficient is under 100 μV/K in size, so the carriers' own conduction of heat would leave a poor thermoelectric."]}, "run_times": {"this_property": ["r²SCAN+SOC single point with band energies, 3 runs (10 atoms, 98 k-points): from 11 s (bands at 17 k-points) to 19 s (bands at 32 k-points) on 16 vCPUs (Intel Xeon), summing to 47 s.", "r²SCAN+SOC single point with band energies, 2 runs (10 atoms, 98 k-points): 24 s (bands at 10 k-points) and 25 s (bands at 5 k-points) on 4 vCPUs (Intel Xeon).", "Gaussian-process model of a hybrid's correction to the bands, 3 runs: 1 s each on 4 vCPUs (AMD EPYC), summing to 3 s.", "HSE06+SOC single point with band energies, 2 runs (10 atoms, 50 k-points, light settings): 79 s (bands at 12 k-points) and 2.3 min (bands at 18 k-points) on 16 vCPUs (Intel Xeon).", "r²SCAN+SOC single point with band energies (10 atoms, 98 k-points, bands at 102 k-points): 21 s on 16 vCPUs (Intel Xeon).", "BoltzTraP2, band interpolation and Boltzmann transport, 3 runs (10 atoms, 8 bands): from 15 s (182 irreducible k-points) to 18 s (137 irreducible k-points) on 4 vCPUs (AMD EPYC), summing to 48 s.", "Together these used 83 vCPU-minutes."]}}